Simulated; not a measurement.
{"formula": "Ba3Se2S", "space_group": "C2/c", "property": "lattice thermal conductivity", "of": {"temperature_K": 600}, "method": {"name": "the phonons' Boltzmann equation with three-phonon, four-phonon and isotope scattering, and wave-like tunnelling between branches, on forces from r²SCAN+rVV10", "program": "The DFT code, phono3py 4.13 and FourPhonon 1.3, with our own scripts for the force constants", "known_error": "In our test of r²SCAN near 300 K on 7 crystals with such strongly damped phonons, it was typically a factor of 1.4 from the measured value, and mostly too low."}, "notes": ["Se and S are ordered here on sites with like surroundings, over which a real sample may mix them at random. The conductivity is the ordered model's. Scattering by disorder is left out, so the disordered alloy's may be several times lower, above all where it mixes unlike masses.", "The conductivity is a mean over directions, for the perfect lattice as it is at 0 K, whether or not that survives to this temperature.", "The force constants were fitted to the forces in 118 randomly displaced supercells, with Born charges found by perturbation theory with r²SCAN.", "The strongest bonds set the cubic forces' share, which says little of a loosely held atom.", "The carriers' medians are weighted by the heat that each mode carries, and that of the free path needn't be the product of the other two. These medians follow whichever modes still carry the heat, so more scattering can raise them.", "Branches are counted from the lowest at each wavevector.", "The phonons' mesh has 810 wavevectors, and a listed mode's share of the heat is that of all its equivalent wavevectors together. The modes nearest Γ also stand for the longer waves that the mesh misses, so their shares, and those of the lowest frequencies, depend on the mesh.", "Tunnelling between branches is in the conductivity, and is left out of the shares of the heat and of the medians.", "This cell is nearly made up of copies of a smaller one, whose branches it folds together, so tunnelling's share isn't settled. In our test, on structures that a learned potential relaxed and with its forces, practically pure MgO, Si and AlN in cells of 16 to 64 atoms got 11 to 25% less conductivity than in their own cells, and up to 22% of it counted as tunnelling, against under 1%.", "An element's sites are numbered in the order in which the structure lists them.", "Wavevectors q are in the reciprocal axes of the conventional cell. After ≡ comes the shortest equivalent one.", "The remaining notes are on the crystal's structure and ground state.", "The gap in r²SCAN+rVV10 is typically 20 to 30% too narrow, by our tests."], "caution": "Some of these results are doubtful; see the notes after them.", "structure": {"cell": {"a": 8.008, "b": 13.87, "c": 8.002, "beta": 109.45}, "sites": [["Ba", "4c", 0.25, 0.25, 0], ["Ba", "8f", 0.2422, 0.0808, 0.5011], ["Se", "4e", 0, 0.2512, 0.25], ["Se", "4e", 0, 0.5832, 0.25], ["S", "4e", 0, 0.916, 0.25]], "relaxed_in": "r²SCAN+rVV10", "starting_structure": "a calculated one from the Alexandria database"}, "values": {"conductivity_W_per_m_K": 2.4, "conductivity_by_axis_W_per_m_K": {"a": 2.4, "b": 2.3, "c": 2.5}, "principal_conductivities_W_per_m_K": [2.3, 2.3, 2.5], "isotopically_pure_conductivity_W_per_m_K": 2.4, "conductivity_in_100_nm_grains_W_per_m_K": 1.7, "conductivity_by_axis_within_one_100_nm_grain_W_per_m_K": {"a": 1.8, "b": 1.7, "c": 1.8}, "frequency_below_which_heat_is_carried_in_100_nm_grains_cm-1": {"50%": 50, "90%": 90}, "percent_of_heat_by_the_lowest_three_branches_in_100_nm_grains": 63, "lattice_thermal_diffusivity_mm2_per_s": 2.0, "isochoric_heat_capacity_MJ_per_m3_K": 1.18, "heat_carriers": {"median_free_path_nm": 21, "median_speed_km_per_s": 1.9, "median_lifetime_ps": 9.9, "percent_of_heat_capacity_that_carries_half_the_heat": 2.1}, "frequency_below_which_heat_is_carried_cm-1": {"50%": 41, "90%": 83}, "percent_of_heat_by_frequency_cm-1": {"0 to 10": 2, "10 to 20": 20, "20 to 30": 13, "30 to 40": 13, "40 to 50": 13, "50 to 60": 13, "60 to 70": 9, "70 to 80": 5, "80 to 90": 4, "90 to 100": 4, "over 100": 3}, "percent_of_heat_by_branch": {"1": 36, "2": 18, "3": 19, "4": 3, "5": 3, "6": 3, "7 to 36": 19}, "modes_that_carry_the_most_heat": [{"branch": 3, "at": "q = (0, 0, 1/9)", "equivalent_wavevectors": 2, "frequency_cm-1": 18, "speed_km_per_s": 3.7, "lifetime_ps": 90, "percent_of_heat": 2.5}, {"branch": 3, "at": "q = (1/9, 0, 0)", "equivalent_wavevectors": 2, "frequency_cm-1": 18, "speed_km_per_s": 3.6, "lifetime_ps": 86, "percent_of_heat": 2.4}, {"branch": 1, "at": "q = (0, 1/5, 0)", "equivalent_wavevectors": 2, "frequency_cm-1": 9, "speed_km_per_s": 1.9, "lifetime_ps": 280, "percent_of_heat": 2.1}, {"branch": 1, "at": "q = (0, 1/5, 1/9)", "equivalent_wavevectors": 4, "frequency_cm-1": 13, "speed_km_per_s": 1.9, "lifetime_ps": 120, "percent_of_heat": 1.6}, {"branch": 1, "at": "q = (1/9, 1/5, 0)", "equivalent_wavevectors": 4, "frequency_cm-1": 13, "speed_km_per_s": 1.9, "lifetime_ps": 120, "percent_of_heat": 1.6}, {"branch": 1, "at": "q = (1/9, 0, −1/9)", "equivalent_wavevectors": 2, "frequency_cm-1": 10, "speed_km_per_s": 1.8, "lifetime_ps": 230, "percent_of_heat": 1.6}, {"branch": 2, "at": "q = (1/9, 0, −1/9)", "equivalent_wavevectors": 2, "frequency_cm-1": 11, "speed_km_per_s": 1.8, "lifetime_ps": 220, "percent_of_heat": 1.6}, {"branch": 1, "at": "q = (1/9, 1/5, 1/9)", "equivalent_wavevectors": 4, "frequency_cm-1": 17, "speed_km_per_s": 1.8, "lifetime_ps": 130, "percent_of_heat": 1.2}], "heat_capacity_weighted_anharmonic_linewidth_percent_of_frequency": 4.0, "that_linewidth_without_four_phonon_scattering_percent": 2.4, "cubic_forces_at_classical_thermal_displacements_percent_of_harmonic": 26, "four_phonon_percent_of_heat_carrying_phonons_scattering": 15, "tunnelling_percent_of_conductivity": null}, "ground_state": {"method": "r²SCAN+rVV10", "program": "dft", "energy_above_hull_meV_per_atom": 6, "magnetic_order": "none"}, "notes_on_the_results": {"notes": ["The direction of the lowest principal value lies along b.", "The conductivity would be 19% higher without four-phonon scattering, and 1% lower in the relaxation-time approximation.", "Our own correction for the longest sound waves, which phono3py's mesh samples poorly, gives 8% of the conductivity.", "The grains' walls are taken to scatter every phonon. The conductivity in grains includes 0.26 W/(m K) of tunnelling, which was calculated again with the walls' scattering added to the modes' widths. The values by axis within one grain include tunnelling.", "Tunnelling isn't calculated again for the mean values without four-phonon scattering and with one isotope of each element, but is held at 0.26 W/(m K).", "By the fitted force constants, the lowest optical mode at Γ is 67 cm⁻¹, with 95% of its kinetic energy on Ba (65% on Ba1 and 31% on Ba2); and the lowest mode of the waves that double the cell, at the zone-boundary point q = (1, 0, 0) ≡ (0, 1, 0), is 43 cm⁻¹, with 67% of its kinetic energy on Ba (46% on Ba1 and 20% on Ba2) and 31% on Se (25% on Se1). A mode can be low because its atoms are heavy, so these shares needn't show which atom is held most loosely.", "At 600 K its phonons are strongly damped. Heat then also shifts their frequencies, which is left out, and can change the value by a third or more.", "A separate calculation of its harmonic spectrum, by frozen waves, found no imaginary mode at its own wavevectors."]}, "run_times": {"this_property": ["Drawing of randomly displaced supercells: 2 s on 4 vCPUs (AMD EPYC).", "r²SCAN+rVV10 single point, 122 runs: from 8 s (36 atoms, 2×2×2 k-mesh) to 82 s (60 atoms, 12 k-points) on 16 vCPUs, summing to 42 min.", "r²SCAN DFPT permittivity and Born charges with their ground state (12 atoms, 36 k-points, further k-points of its own for the field's response): 38 s on 16 vCPUs (Intel Xeon).", "phono3py and FourPhonon, phonon Boltzmann transport with three-phonon scattering and randomly sampled four-phonon processes, after a fit of force constants to given forces (12 atoms, 810 three-phonon q-points): 6.7 min on 16 vCPUs (AMD EPYC).", "Together these used 13 vCPU-hours."]}}